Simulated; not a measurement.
{"formula": "CuAg5", "space_group": "C2/m", "property": "plasma frequency and Fermi velocity", "method": {"name": "r²SCAN", "program": "The DFT code and BoltzTraP2 26.3.1", "known_error": "In our tests on 28 metals, its plasma frequencies missed the measured ones by 13% in the median and were mostly too high, most of all in the magnets Fe and FeSn, at 1.7 and 2.6 times the measured."}, "notes": ["BoltzTraP2 interpolated the bands from 12178 irreducible k-points. The sums over the Fermi surface are at 300 K, without spin–orbit coupling. The plasma frequency is Drude's, unscreened. All electrons are taken to have one mean free path λ, which isn't calculated. Correlations that make electrons heavier are left out."], "values": {"plasma_frequency_eV": 8.8, "rms_fermi_velocity_1e5_m_per_s": 13.7, "resistivity_times_mean_free_path_1e-16_ohm_m2": 8.84, "lowest_plasma_frequency_eV": 8.63, "highest_plasma_frequency_eV": 8.92, "resistivity_times_mean_free_path_along_best_axis_1e-16_ohm_m2": 8.45, "resistivity_times_mean_free_path_along_worst_axis_1e-16_ohm_m2": 9.21}, "structure": {"cell": {"a": 12.257, "b": 2.868, "c": 5.745, "beta": 103.39}, "sites": [["Cu", "2a", 0, 0, 0], ["Ag", "2c", 0, 0, 0.5], ["Ag", "4i", 0.3361, 0, 0.6747], ["Ag", "4i", 0.3393, 0, 0.1613]], "relaxed_in": "r²SCAN", "starting_structure": "a calculated one from the Open Quantum Materials Database"}, "ground_state": {"method": "r²SCAN", "program": "dft", "energy_above_hull_meV_per_atom": 59, "magnetic_order": "none"}, "notes_on_the_results": {"notes": ["The plasma frequency is 8.92 eV along b, 8.85 at 4° from the normal to the bc plane and 8.63 at 4° from c, with a root mean square of 8.80. On their own k-mesh, these sums have 0.26 states per eV and atom at the Fermi level.", "The resistivity times λ is 8.45 × 10⁻¹⁶ Ω m² along b, 8.90 at 9° from the normal to the bc plane and 9.21 at 9° from c, with a harmonic mean of 8.84.", "The remaining notes are on the crystal's structure and ground state.", "Another structure of this formula, one from OQMD in space group P4/mmm, lies 14 meV per atom below the crystal."]}, "run_times": {"this_property": ["r²SCAN single point with band energies, 23 runs (6 atoms, 540 k-points): from 10 s (bands at 797 k-points) to 43 s (bands at 1,120 k-points) on 16 vCPUs, summing to 7.7 min.", "BoltzTraP2, band interpolation and Boltzmann transport, 3 runs (6 atoms, 6 bands): from 10 s (614 irreducible k-points) to 21 s (1,594 irreducible k-points) on 4 vCPUs (Intel Xeon), summing to 42 s.", "BoltzTraP2, band interpolation and Boltzmann transport, 2 runs (6 atoms, 6 bands): 43 s (4,483 irreducible k-points) and 7.0 min (12,178 irreducible k-points) on 32 vCPUs.", "Together these used 6.2 vCPU-hours."]}}